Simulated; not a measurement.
{"formula": "BaSrCaWO6", "space_group": "P222", "property": "Bader charges", "method": {"name": "r²SCAN, with Bader's analysis of the density", "program": "our DFT code", "known_error": "In our tests on over 100 crystals, our DFT code's and VASP's mean charges of an element differed by 0.01 e in the median, and by about 0.3 e at most, in perchlorates, where our DFT code's match a calculation with all the electrons."}, "notes": ["A Bader charge is not an oxidation state: in a salt it's usually smaller, and in an alloy it also counts how the atoms share the space.", "Our own script averages the atoms' charges, and gives any maximum of the density on a bond between two like atoms of a non-metal or metalloid to those atoms.", "The values leave out spin–orbit coupling.", "The remaining notes are on the crystal's structure and ground state.", "In a wide-gap oxide of Ti, V, Nb, Ta, Mo or W, the gap in r²SCAN is typically 0 to 15% below the measured edge of absorption, by our tests."], "values": {"mean_charges_e": {"Ba": 1.59, "Sr": 1.65, "Ca": 1.57, "W": 3.14, "O": -1.33}, "mean_basin_volumes_Å3": {"Ba": 22.5, "Sr": 17.2, "Ca": 10.9, "W": 8.5, "O": 14.1}}, "structure": {"cell": {"a": 8.331, "b": 8.328, "c": 8.294}, "sites": [["Ba", "1a", 0, 0, 0], ["Ba", "1b", 0.5, 0, 0], ["Ba", "1d", 0, 0, 0.5], ["Ba", "1h", 0.5, 0.5, 0.5], ["Sr", "1c", 0, 0.5, 0], ["Sr", "1e", 0.5, 0.5, 0], ["Sr", "1f", 0.5, 0, 0.5], ["Sr", "1g", 0, 0.5, 0.5], ["Ca", "4u", 0.251, 0.2507, 0.7497], ["W", "4u", 0.2494, 0.2548, 0.2514], ["O", "4u", 0.0211, 0.2415, 0.281], ["O", "4u", 0.232, 0.4806, 0.2888], ["O", "4u", 0.2179, 0.284, 0.0224], ["O", "4u", 0.2598, 0.0242, 0.2227], ["O", "4u", 0.2882, 0.2193, 0.4773], ["O", "4u", 0.4772, 0.2755, 0.215]], "relaxed_in": "r²SCAN", "starting_structure": "a calculated one from the Materials Project"}, "ground_state": {"method": "r²SCAN", "program": "our DFT code", "energy_above_hull_meV_per_atom": 16, "magnetic_order": "none"}, "run_times": {"this_property": ["Our DFT code, r²SCAN single point with Bader charges (40 atoms, 96 k-points): 52 s on 16 vCPUs (Intel Xeon)."]}}